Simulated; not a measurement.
{"formula": "Ta2V3Mo6", "space_group": "C2/m", "property": "Bader charges", "method": {"name": "r²SCAN, with Bader's analysis of the density", "program": "our DFT code", "known_error": "In our tests on over 100 crystals, our DFT code's and VASP's mean charges of an element differed by 0.01 e in the median, and by about 0.3 e at most, in perchlorates, where our DFT code's match a calculation with all the electrons."}, "notes": ["Sites are numbered by element in the order of the structure's list, and are given only where an element's atoms differ by 0.05 e or more.", "A Bader charge is not an oxidation state: in a salt it's usually smaller, and in an alloy it also counts how the atoms share the space.", "Our own script averages the atoms' charges, and gives any maximum of the density on a bond between two like atoms of a non-metal or metalloid to those atoms.", "Electrons between the atoms, as in an electride, count as an atom's unless the density has a maximum there.", "The values leave out spin–orbit coupling."], "caution": "The crystal's structure or ground state is in some doubt; see the notes after the results.", "structure": {"cell": {"a": 28.101, "b": 4.395, "c": 2.748, "beta": 93.71}, "sites": [["Ta", "4i", 0.4533, 0, 0.6359], ["V", "2a", 0, 0, 0], ["V", "4i", 0.1837, 0, 0.4543], ["Mo", "4i", 0.0943, 0, 0.7341], ["Mo", "4i", 0.272, 0, 0.1814], ["Mo", "4i", 0.3604, 0, 0.9158]], "relaxed_in": "r²SCAN", "starting_structure": "a calculated one from the Alexandria database"}, "values": {"mean_charges_e": {"Ta": 0.11, "V": 0.6, "Mo": -0.34}, "charges_of_unlike_sites_e": {"V1": 0.49, "V2": 0.66, "Mo1": -0.4, "Mo2": -0.34, "Mo3": -0.28}, "mean_basin_volumes_Å3": {"Ta": 16.6, "V": 11.5, "Mo": 16.9}}, "ground_state": {"method": "r²SCAN", "program": "our DFT code", "energy_above_hull_meV_per_atom": 81, "magnetic_order": "antiferromagnetic", "kind_of_order_is_decided_in_this_method": false}, "notes_on_the_results": {"notes": ["The remaining notes are on the crystal's structure and ground state.", "The magnetic order is undecided, since the lowest states are too close to rank with confidence. DFT often gives a metal weak moments that the real one lacks, so this one's may not be real."]}, "run_times": {"this_property": ["Our DFT code, r²SCAN single point with Bader charges (22 atoms, 270 k-points, spin-polarised): 2.7 min on 16 vCPUs (AMD EPYC)."]}}